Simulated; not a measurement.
{"formula": "LiTlOs2O8", "space_group": "C2/m", "property": "Bader charges", "method": {"name": "r²SCAN, with Bader's analysis of the density", "program": "our DFT code", "known_error": "In our tests on over 100 crystals, our DFT code's and VASP's mean charges of an element differed by 0.01 e in the median, and by about 0.3 e at most, in perchlorates, where our DFT code's match a calculation with all the electrons."}, "notes": ["Sites are numbered by element in the order of the structure's list, and are given only where an element's atoms differ by 0.05 e or more.", "A Bader charge is not an oxidation state: in a salt it's usually smaller, and in an alloy it also counts how the atoms share the space.", "Our own script averages the atoms' charges, and gives any maximum of the density on a bond between two like atoms of a non-metal or metalloid to those atoms.", "Electrons between the atoms, as in an electride, count as an atom's unless the density has a maximum there.", "The values leave out spin–orbit coupling.", "The remaining notes are on the crystal's structure and ground state.", "Without a U, r²SCAN can turn an insulating oxide or halide with moments into a metal.", "r²SCAN can give a metal moments that are too large, or that the real one lacks, and can choose the wrong order."], "caution": "The crystal's structure or ground state is in some doubt; see the notes after the results.", "values": {"mean_charges_e": {"Li": 0.92, "Tl": 0.91, "Os": 2.59, "O": -0.88}, "charges_of_unlike_sites_e": {"O1": -0.84, "O2": -0.86, "O3": -0.9}, "mean_basin_volumes_Å3": {"Li": 3.1, "Tl": 28.4, "Os": 13.5, "O": 16.8}}, "structure": {"cell": {"a": 8.377, "b": 5.961, "c": 7.909, "beta": 95.55}, "sites": [["Li", "2a", 0, 0, 0], ["Tl", "2c", 0, 0, 0.5], ["Os", "4i", 0.385, 0, 0.2094], ["O", "4i", 0.2441, 0, 0.0347], ["O", "4i", 0.3252, 0, 0.4144], ["O", "8j", 0.0092, 0.2486, 0.8027]], "relaxed_in": "r²SCAN", "starting_structure": "a calculated one from the Alexandria database"}, "ground_state": {"method": "r²SCAN", "program": "our DFT code", "energy_above_hull_meV_per_atom": 47, "magnetic_order": "ferromagnetic", "kind_of_order_is_decided_in_this_method": false}, "notes_on_the_results": {"notes": ["The remaining notes are on the crystal's structure and ground state.", "The magnetic order is undecided, since the lowest states are too close to rank with confidence."]}, "run_times": {"this_property": ["Our DFT code, r²SCAN single point with Bader charges (12 atoms, 480 k-points, spin-polarised): 36 s on 16 vCPUs (Intel Xeon)."]}}